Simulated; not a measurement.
{"formula": "CoSi2", "space_group": "Fm-3m", "property": "dilute substitutional solute", "of": {"solute": "Zr"}, "method": {"name": "r²SCAN supercell, relaxed in a fixed cell and corrected for its strain", "program": "dft", "known_error": "In pure non-magnetic metals, plain r²SCAN missed 22 measured heats of solution by 0.13 eV on average and up to 0.5, 32 changes of volume by 0.6 Å³ and up to 3.8, with transition metals' the worst, and 18 bindings with a vacancy by 0.07 eV and up to 0.2, and all three heats at saturation were 0.3 to 0.7 eV too high; no compound was checked."}, "notes": ["One atom of Zr took the place of one of Si or Co in a supercell of 60 atoms that repeats every 9.9 Å, and the atoms were relaxed in the fixed cell. Each of two unlike sites was calculated.", "No site between the atoms was calculated. Each relaxation kept its starting symmetry, so a lower form with less would have been missed. Zero-point motion and the entropy of vibrations are left out."], "caution": "Some of these results are doubtful; see the notes after them.", "structure": {"cell": {"a": 5.315}, "sites": [["Co", "4a", 0, 0, 0], ["Si", "8c", 0.25, 0.25, 0.25]], "relaxed_in": "r²SCAN", "starting_structure": "a measured one from the Crystallography Open Database"}, "values": {"replaces": "Si", "heat_of_solution_from_its_element_eV": 0.6, "chemical_potential_of_the_replaced_atom_for_that_heat_from_its_element_eV": -0.25, "heat_of_solution_at_saturation_eV": 2.42, "change_of_volume_Å3_per_solute_atom": 12.6, "strongest_binding_with_a_neighbouring_vacancy_that_is_not_rare_at_that_chemical_potential_eV": 0.79, "that_vacancy_is_of": "Co"}, "ground_state": {"method": "r²SCAN", "program": "dft", "energy_above_hull_meV_per_atom": 0, "magnetic_order": "none"}, "notes_on_the_results": {"notes": ["Its heat of solution on Si is 0.60 eV, counted from ω-Zr (space group P6/mmm, lower in r²SCAN than its usual form). That is for the growth of the host that favours the solute most, with a chemical potential, counted from the element at 0 K, of −0.25 eV for Si, in equilibrium with solid CoSi from the Materials Project. It would be 2.35 eV on Co, in the growth that favours each. So those differences aren't site preferences. In a growth in which the host is poorest in Si, the Zr prefers the site of Si to that of Co by 2.24 eV. In a growth in which the host is poorest in Co, the Zr prefers the site of Si to that of Co by 1.50 eV. At saturation the heat on Si is 2.42 eV, with chemical potentials, counted from the elements at 0 K, of −1.82 eV for Zr and −0.25 eV for Si, in equilibrium with solid CoSi from the Materials Project and solid Zr₂Co₃Si₅ from Alexandria. That heat depends on how stable solid Zr₂Co₃Si₅ really is, for which only a predicted structure was used. The higher that is, the less dissolves.", "Relaxing moves the nearest atoms: 4 Co by 0.11 Å outwards on average; 6 Si by 0.09 Å outwards on average. By the cell's stress and the host's bulk modulus, each atom of Zr would swell the crystal by 12.6 Å³, or 101% of a mean atom's volume. For the fixed cell's strain, 0.08 eV has been taken off its energy there. For so large a misfit, larger cells changed the heats by up to 0.2 eV in our tests. The Zr has next to no moment.", "Its binding energy with a vacancy of Co at 2.30 Å is 0.79 eV, so they attract. There the Zr, which is on Si, moves 0.50 Å towards the empty site, which is 22% of the way. With other neighbours it is 0.43 eV for Si at 2.66 Å. Each is counted from the solute and the vacancy in cells of their own, with every cell corrected for its strain. A lone vacancy takes 1.30 eV on Co and 2.09 eV on Si, in the growth for which the heat of solution is given. A kind that takes over 0.3 eV more than the cheapest is rare, and its binding doesn't count."]}, "run_times": {"this_property": ["Choice of a supercell: 4 s on 16 vCPUs (Intel Xeon).", "r²SCAN single point, 7 runs: from 14 s (3 atoms, 3,840 k-points) to 9.5 min (59 atoms, 192 k-points) on 4 vCPUs, summing to 16 min.", "r²SCAN single point, 10 runs: from 27 s (60 atoms, 3×3×3 k-mesh, spin-polarised) to 4.3 min (59 atoms, 192 k-points) on 16 vCPUs (AMD EPYC), summing to 17 min.", "r²SCAN relaxation in a fixed cell, 9 runs (3×3×3 k-mesh): from 22 s (60 atoms, 4 steps) to 1.8 min (59 atoms, 7 steps) on 16 vCPUs (AMD EPYC), summing to 7.3 min.", "r²SCAN relaxation in a fixed cell (59 atoms, 3×3×3 k-mesh, 4 steps): 3 s on one H100 GPU.", "r²SCAN relaxation in a fixed cell, 2 runs (60 atoms, 3×3×3 k-mesh): 65 s (5 steps) and 79 s (4 steps) on 4 vCPUs.", "Together these used 7.7 vCPU-hours and 3 s of an H100.", "Its runs, timed or not, include those on the perfect crystal, but not any shared ones behind its elements' energies and its competing phases."]}}